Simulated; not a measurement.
{"formula": "Pb2CoPuO6", "space_group": "C2/m", "property": "relaxed structure and formation energy", "method": {"name": "r²SCAN+U (U = 2.3 eV on Co and 1 eV on Pu)", "program": "dft", "known_error": "On 18 oxides and halides of Np and Pu in our tests, each left out of the fit of its elements' energies, it missed measured formation enthalpies by 0.04 eV per atom on average, but, partly against estimated enthalpies, it put some halides 0.05 to 0.27 too low."}, "notes": ["A learned potential took the relaxation's first steps, and DFT finished it. No distortion of lower symmetry was looked for, except any that an order of spins or orbitals brings, so the crystal may be unstable against one.", "The values with spin–orbit coupling rest on a further run, with no atom moved and the spins started along c. All the others leave it out. Without spin–orbit coupling, the formation energy of a compound of Pb or Bi is probably too low.", "The hull is built from a list of measured and predicted phases of these elements, in the same method. Most of those were relaxed by a learned potential and then loosely by DFT, which in a few left the potential's cell as it was.", "The energies of the metals with a U, and of O₂, F₂ and Cl₂, each have a shift that is fitted to measured formation enthalpies.", "The density takes Pu's mass number as 244.", "A label such as O1 counts that element's sites, in the structure's order.", "The formation energy is relative to fcc Pb, Co's fitted energy, Pu's fitted energy and O₂'s fitted energy.", "Our list of phases has no other structure of this formula, so none was compared.", "The moments on plutonium are the spins alone, without the orbital moment, which opposes the spin and is usually as large or larger. The real moments on plutonium, and their order, may be quite different, or they may vanish.", "Plutonium has no stable isotope, so this crystal is radioactive.", "The formation energy isn't corrected for spin–orbit coupling.", "In our tests on oxides, the gap in r²SCAN with a U missed measured ones by 0.5 eV on average, and was about as often too wide as too narrow.", "r²SCAN+U can choose the wrong magnetic order, or give one to a crystal that really has none."], "caution": "Some of these results are doubtful; see the notes after them.", "structure": {"cell": {"a": 9.869, "b": 5.806, "c": 5.993, "beta": 125.31}, "sites": [["Pb", "4i", 0.2557, 0, 0.7978], ["Co", "2a", 0, 0, 0], ["Pu", "2d", 0, 0.5, 0.5], ["O", "4i", 0.2653, 0, 0.331], ["O", "8j", 0.0529, 0.2459, 0.8085]], "relaxed_in": "r²SCAN+U (U = 2.3 eV on Co and 1 eV on Pu)", "before_relaxation": {"source": "a calculated one from the Alexandria database", "space_group": "C2/m", "cell": {"a": 9.994, "b": 5.851, "c": 5.979, "beta": 125.47}, "sites": [["Pb", "4i", 0.2547, 0, 0.7875], ["Co", "2a", 0, 0, 0], ["Pu", "2d", 0, 0.5, 0.5], ["O", "4i", 0.2615, 0, 0.3333], ["O", "8j", 0.048, 0.2474, 0.8007]]}}, "values": {"formation_energy_eV_per_atom": -1.818, "energy_above_hull_meV_per_atom": 155, "band_gap_eV": 0.91, "gap_is_direct": false, "least_direct_gap_eV": 1.03, "density_g_per_cm3": 9.64, "volume_Å3_per_atom": 14.01, "magnetic_order": "ferromagnetic", "kind_of_order_is_decided_in_this_method": true, "net_moment_μB_per_formula_unit": 5.0, "band_gap_with_spin_orbit_eV": 0.98, "dimensions_of_bonding": 3, "is_polar": false, "nearest_neighbours_Å": {"Pu–O": 1.92, "Co–O": 2.08, "Pb–O": 2.48}, "neighbours": {"Pb": "7 O (4 at 2.48 to 2.49 and 3 at 2.85 to 2.98 Å) [1 more O at 3.14 Å]", "Co": "6 O (4 at 2.08 and 2 at 2.19 Å) [CoO₆ octahedron, angles 87 to 93°]", "Pu": "6 O (2 at 1.92 and 4 at 2.18 Å, the nearest two 180° apart) [PuO₆ octahedron, uneven bonds, angles 85 to 95°]", "O1": "1 Pu at 1.92 Å, 1 Co at 2.19 Å and 3 Pb (1 at 2.85 and 2 at 2.98 Å)", "O2": "1 Co at 2.08 Å, 1 Pu at 2.18 Å and 2 Pb at 2.48 and 2.49 Å"}, "shortest_distances_of_other_pairs_Å": {"Pb–Co": 3.37, "Pb–Pu": 3.43, "Pb–Pb": 3.82}, "lowest_mixture_of_other_formulas": [{"formula": "Pb3O4", "space_group": "P4_2/mbc", "share_of_atoms": 0.467, "formation_energy_eV_per_atom": -1.251, "structure_is_from": "the Materials Project"}, {"formula": "PuO2", "space_group": "Fm-3m", "share_of_atoms": 0.3, "formation_energy_eV_per_atom": -3.613, "structure_is_from": "the Materials Project"}, {"formula": "Co3O4", "space_group": "Fd-3m", "share_of_atoms": 0.233, "formation_energy_eV_per_atom": -1.309, "structure_is_from": "the Materials Project"}], "energy_above_that_mixture_meV_per_atom": 155}, "notes_on_the_results": {"notes": ["Through its 7 O, Pb shares edges with 4 Pb, 3 Co and 3 Pu, and corners with 2 Pb, 1 Co and 1 Pu. Through its 6 O, Co shares edges with 6 Pb, and corners with 2 Pb and 6 Pu. Through its 6 O, Pu shares edges with 6 Pb, and corners with 2 Pb and 6 Co.", "Occupations of the d and f shells' natural orbitals, out of 1 for each spin, with U = 2.3 eV on Co and 1 eV on Pu: Co, majority 1.00 × 3, 0.97 × 2 and minority 0.99 × 2, 0.15, 0.10, 0.04; Pu, majority 0.99 × 2, 0.61, 0.40, 0.35, 0.23, 0.22 and minority 0.34, 0.21, 0.20, 0.13 × 2, 0.07, 0.01. These 5f orbitals are found without spin–orbit coupling, which would mix them, so the real states are combinations of them.", "The electrons with a U may settle in several states, and this is the lowest that a search found in this cell.", "The band gap runs from the top of the valence bands at the zone-boundary point k = (1, 0, −0.5) in the minority spin to the bottom of the conduction bands at the zone-boundary point k = (0.5, 0.5, 0) in the other. The least direct gap within one spin lies at the zone-boundary point k = (0.5, 0.5, 0). Here k is in the reciprocal axes of the conventional cell.", "Spin–orbit coupling changes the gap by at most a third, and on average narrows the direct gaps by under a third of the least one, so the bands are taken not to be inverted by it."]}, "run_times": {"relaxation_and_ground_state": ["The learned potential PET-OMat, first guess at the structure, which DFT may not use (10 atoms): 10 s on 4 vCPUs (AMD EPYC).", "r²SCAN+U single point, 9 runs (10 atoms): from 17 s (48 k-points, spin-polarised, light settings) to 2.6 min (4×4×4 k-mesh, spin-polarised) on 4 vCPUs (Intel Xeon), summing to 7.8 min.", "r²SCAN+U single point, 14 runs (spin-polarised): from 21 s (20 atoms, 64 k-points, light settings) to 11 min (40 atoms, 96 k-points) on 16 vCPUs (Intel Xeon), summing to 26 min.", "r²SCAN+U search for the lowest filling of the orbitals, 2 runs (10 atoms, 16 k-points, spin-polarised, light settings): 23 to 69 s each on 4 vCPUs (Intel Xeon).", "r²SCAN+U relaxation, 4 runs (spin-polarised): from 43 s (10 atoms, 5×5×5 k-mesh, 2 steps) to 12 min (40 atoms, 16 k-points, 8 steps) on 16 vCPUs (Intel Xeon), summing to 18 min.", "r²SCAN+U single point with band energies, 3 runs (10 atoms, 384 k-points, spin-polarised): from 45 s (bands at 15 k-points) to 62 s (bands at 258 k-points) on 16 vCPUs (Intel Xeon), summing to 2.6 min.", "r²SCAN+U single point with band energies (10 atoms, 96 k-points, bands at 16 k-points, spin-polarised): 36 s on 4 vCPUs (Intel Xeon).", "r²SCAN+U+SOC single point with band energies, 2 runs (10 atoms, 96 k-points): 61 s (bands at 16 k-points) and 4.0 min (with a search for the band edges over many further k-points) on 16 vCPUs (Intel Xeon).", "Together these used 15 vCPU-hours."]}}